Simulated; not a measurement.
{"formula": "Mg3Al2Si3O12", "space_group": "Ia-3d", "property": "relaxed structure and ground state", "method": {"name": "PBEsol", "program": "VASP 6.6.1", "in_general": "The crystal is relaxed with density functional theory in VASP, a plane-wave PAW code, using PBEsol, a GGA functional, with spin. DFT starts from a learned potential's guess (PET-MAD or PET-OMat) where that lies near the starting structure, and from the starting structure too where the guess goes far. A few collinear magnetic orders are tried wherever a moment survives, and the relaxation keeps the starting symmetry unless such an order lowers it. All this is at 0 K, for perfectly ordered crystals, without zero-point energy, spin–orbit coupling, a Hubbard U or long-range dispersion forces. VASP gives the energies, forces and stresses, and our own optimiser moves the atoms and the cell, with the stress corrected for the finite cutoff."}, "structure": {"cell": {"a": 11.475}, "sites": [["Mg", "24c", 0.125, 0, 0.25], ["Al", "16a", 0, 0, 0], ["Si", "24d", 0.375, 0, 0.25], ["O", "96h", 0.0326, 0.5512, 0.3468]], "relaxed_in": "PBEsol", "starting_structure": "a measured one from the Crystallography Open Database", "before_relaxation": {"space_group": "Ia-3d", "cell": {"a": 11.454}, "sites": [["Mg", "24c", 0.125, 0, 0.25], ["Al", "16a", 0, 0, 0], ["Si", "24d", 0.375, 0, 0.25], ["O", "96h", 0.0329, 0.5503, 0.3467]]}}, "values": {"volume_Å3_per_atom": 9.44, "density_g_per_cm3": 3.54, "formation_energy_eV_per_atom": -2.927, "band_gap_eV": 5.03, "least_direct_gap_eV": 5.08, "magnetic_order": "none"}, "measured": ["Measured at 300 K: a = 11.454 Å (Pavese et al., American Mineralogist 80, 457, 1995; COD 9001685). The relaxed volume is 0.6% larger. In the measured cell, the relaxed fractional coordinates put every atom within 0.02 Å of its measured place."], "notes_on_the_results": {"notes": ["Relaxed Mg₃Al₂Si₃O₁₂: space group Ia-3d, 80 atoms in the primitive cell, 9.44 Å³ per atom, 3.54 g/cm³", "Neighbours: Mg has 8 O (4 at 2.20 and 4 at 2.33 Å). Al has 6 O at 1.89 Å [AlO₆ octahedron]. Si has 4 O at 1.64 Å [SiO₄ tetrahedron, angles 100 to 115°]. O has 1 Si at 1.64 Å, 1 Al at 1.89 Å (Si–O–Al 130°) and 2 Mg at 2.20 and 2.33 Å. The shortest Mg–Si distance is 2.87 Å, Mg–Al 3.21 Å, Al–Si 3.21 Å, Mg–Mg 3.51 Å and Si–Si 3.51 Å.", "Formation energy: −2.927 eV per atom, from hcp Mg (space group P6_3/mmc), fcc Al (space group Fm-3m), Si (space group Fd-3m) and O₂ molecules.", "Magnetism: no moments survive from a start with parallel spins.", "Band gap (PBEsol): 5.03 eV, indirect, from H to Γ. The least direct gap is 5.08 eV, at Γ."]}, "run_times": {"this_calculation": ["The learned potential PET-MAD, first guess at the structure, which DFT may not use (80 atoms): 13 s on 4 vCPUs (Intel Xeon).", "VASP, PBEsol single point, 2 runs (80 atoms): 2.3 min (3×3×3 k-mesh) and 24 min (2×2×2 k-mesh, spin-polarised, light settings) on 32 vCPUs.", "The learned potential PET-OMat, finite-difference Hessian to precondition DFT's relaxation (80 atoms): 14 s on 4 vCPUs (AMD EPYC).", "VASP, PBEsol relaxation (80 atoms, 2×2×2 k-mesh, 3 steps): 4.9 min on 32 vCPUs (Intel Xeon).", "VASP, PBEsol single point with band energies (80 atoms, 3×3×3 k-mesh, bands at 34 k-points): 19 min on 32 vCPUs (AMD EPYC).", "Together these used 27 vCPU-hours."]}}